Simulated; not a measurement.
{"material": "amorphous Ta₀.₆Si₀.₄O₂.₃ on Si₃Ge", "family": "amorphous insulators on silicon, germanium and other cubic channels", "design": {"channel": "Si3Ge", "host": "Ta", "guest": "Si", "share": 0.4, "nitrogen": 0}, "what": "one periodic stack of amorphous Ta₀.₆Si₀.₄O₂.₃ and Si₃Ge(001), with two interfaces", "formula": "Ta22Ge24O101Si79", "method": "A stack is periodic, with two abrupt interfaces on Si₃Ge(001), and has no native oxide, interlayer, hydrogen or fixed charge. The insulator has just enough extra anions to take the electrons of the faces' cut bonds. The channel is an unstrained, ordered cell of eight atoms, and not a random alloy. The insulator was melted and quenched between the faces by the learned potential PET-MAD, with every mass set to 25 u, under restraints that keep the channel whole, its back bonds free of anions, the anions apart and the film unpolarised. Then r²SCAN relaxed it for up to about eight steps at one k-point, with the channel's inner planes held, and lined up the two sides by the potentials at their atoms. The insulator's edges are medians over 6 cells of the glass alone, which PET-MAD quenched and r²SCAN relaxed. They are from PBE0 with 1/ε∞ of exact exchange, in one snapshot of PET-MAD's zero-point and 300 K vibrations. The channel's edges are HSE06's at r²SCAN's lattice, with the valence edge raised as spin–orbit coupling raises r²SCAN's. The code is our DFT code, but for the channel's lattice and spin–orbit shift and the glass's ε∞, which are VASP's.", "check_against_measurements": {"summary": "This method failed its check, against internal photoemission from one group on 12 channels and photoemission from seven groups on silicon. Between channels, a change in the insulator's conduction edge over the channel's valence edge was 0.68 eV off (root mean square), where 0.5 was allowed and predicting no change gives 0.70. A change of insulator was 0.69 eV off for electrons, against 0.64, and 0.87 for holes, against 0.92. Without silica, both were about twice as far off as predicting no change. Against internal photoemission, the conduction edges of insulators other than silica lay 0.5 eV too low on silicon, on average, and 0.5 eV too high on germanium. Barriers for holes were 0.7 eV too high on average, and Al₂O₃'s and HfO₂'s on silicon 0.9 to 2.3 eV too high. Nine of the alloy channels weren't compared, SiGe among them. The channel's gap, which the barrier for electrons subtracts, is unchecked, as are the density, the permittivity and the bonds.", "properties": {}}, "caveats": ["The potential feels no long-range field, and it sets where the ions near the interface end up, and so the interface's dipole. Melting eight pairs again in r²SCAN moved their mean barriers by up to 0.7 eV, and the standard errors leave that out.", "A stack has a gap if r²SCAN gives it over 0.3 eV at its one k-point. The others are averaged in, and the mean is unsound if they are the majority.", "By our own rule, a cell is partly crystallised if its cations' strongest Bragg peak is over half a perfect crystal's. Glassy ones have 0.15 to 0.4 of it, and some lie between.", "The hybrid's gaps of these glasses can miss those of real films by about 2 eV either way. Silica's is 9.9 eV against a measured 8.9 (Afanas'ev and Stesmans, 2000)."], "against_photoemission": "This very pair wasn't compared. In the check's Ta₂O₅ on Si, the barrier for holes is 0.53 eV above one group's measured value. This design may miss by another amount.", "this_stack": {"electron_barrier_ev": 1.651, "hole_barrier_ev": 3.812, "r2scan_gap_at_one_k_point_ev": 1.232}, "mean_of_all_stacks": {"electron_barrier_ev": 1.189, "hole_barrier_ev": 4.275, "percent_with_a_gap": 100.0}, "partly_crystallised": false, "strongest_bragg_peak_of_the_cations": 0.265, "mean_atom_of_the_channel_faces": {"bonds_to_insulator_anions": 2.062, "bonds_to_insulator_cations": 0.0, "bonds_along_the_face": 0.0, "share_with_under_four_bonds": 0.0}, "largest_force_left_ev_angstrom": 0.113, "quench_ps": 13.8, "structure_from_learned_potential": {"lattice_angstrom": [[10.99, 0.0, 0.0], [0.0, 10.99, 0.0], [0.0, 0.0, 33.474]], "sites_fractional": [["Si", 0.0273, 0.0234, 0.4218], ["Si", 0.2287, 0.2292, 0.408], ["Si", 0.9746, 0.4757, 0.4072], ["Si", 0.2839, 0.7694, 0.4104], ["Si", 0.4835, 0.9766, 0.4129], ["Si", 0.7774, 0.2696, 0.4096], ["Si", 0.5137, 0.5181, 0.409], ["Si", 0.7247, 0.7148, 0.4079], ["Ge", 0.1191, 0.368, 0.3681], ["Si", 0.3777, 0.1211, 0.3716], ["Ge", 0.1226, 0.8744, 0.3757], ["Si", 0.3799, 0.6285, 0.368], ["Ge", 0.6226, 0.3688, 0.3711], ["Si", 0.886, 0.1218, 0.3737], ["Ge", 0.6236, 0.8705, 0.3711], ["Si", 0.8727, 0.6204, 0.3678], ["Si", 0.9962, 0.2438, 0.3276], ["Ge", 0.248, 0.9981, 0.3298], ["Si", 0.0006, 0.7509, 0.3303], ["Ge", 0.2493, 0.5006, 0.3289], ["Si", 0.4977, 0.246, 0.3294], ["Ge", 0.7537, 0.0013, 0.3309], ["Si", 0.5013, 0.7507, 0.3271], ["Ge", 0.7462, 0.4964, 0.3273], ["Si", 0.1236, 0.1264, 0.2873], ["Si", 0.3764, 0.3736, 0.2873], ["Si", 0.1236, 0.6264, 0.2873], ["Si", 0.3764, 0.8736, 0.2873], ["Si", 0.6236, 0.1264, 0.2873], ["Si", 0.8764, 0.3736, 0.2873], ["Si", 0.6236, 0.6264, 0.2873], ["Si", 0.8764, 0.8736, 0.2873], ["Si", 0.9986, 0.0014, 0.2471], ["Si", 0.2514, 0.2486, 0.2471], ["Si", 0.9986, 0.5014, 0.2471], ["Si", 0.2514, 0.7486, 0.2471], ["Si", 0.4986, 0.0014, 0.2471], ["Si", 0.7514, 0.2486, 0.2471], ["Si", 0.4986, 0.5014, 0.2471], ["Si", 0.7514, 0.7486, 0.2471], ["Ge", 0.1236, 0.3736, 0.2061], ["Si", 0.3764, 0.1264, 0.2061], ["Ge", 0.1236, 0.8736, 0.2061], ["Si", 0.3764, 0.6264, 0.2061], ["Ge", 0.6236, 0.3736, 0.2061], ["Si", 0.8764, 0.1264, 0.2061], ["Ge", 0.6236, 0.8736, 0.2061], ["Si", 0.8764, 0.6264, 0.2061], ["Si", 0.9986, 0.2486, 0.1642], ["Ge", 0.2514, 0.0014, 0.1642], ["Si", 0.9986, 0.7486, 0.1642], ["Ge", 0.2514, 0.5014, 0.1642], ["Si", 0.4986, 0.2486, 0.1642], ["Ge", 0.7514, 0.0014, 0.1642], ["Si", 0.4986, 0.7486, 0.1642], ["Ge", 0.7514, 0.5014, 0.1642], ["Si", 0.1236, 0.1264, 0.1231], ["Si", 0.3764, 0.3736, 0.1231], ["Si", 0.1236, 0.6264, 0.1231], ["Si", 0.3764, 0.8736, 0.1231], ["Si", 0.6236, 0.1264, 0.1231], ["Si", 0.8764, 0.3736, 0.1231], ["Si", 0.6236, 0.6264, 0.1231], ["Si", 0.8764, 0.8736, 0.1231], ["Si", 0.9918, 0.0082, 0.0819], ["Si", 0.2497, 0.25, 0.0837], ["Si", 1.0, 0.4961, 0.0822], ["Si", 0.2493, 0.7538, 0.0833], ["Si", 0.4999, 0.9954, 0.0838], ["Si", 0.7465, 0.2594, 0.0808], ["Si", 0.4918, 0.5094, 0.0825], ["Si", 0.7505, 0.7503, 0.0816], ["Ge", 0.1323, 0.375, 0.0402], ["Si", 0.368, 0.1154, 0.0461], ["Ge", 0.1115, 0.871, 0.0431], ["Si", 0.3904, 0.655, 0.0423], ["Ge", 0.6082, 0.3813, 0.0393], ["Si", 0.8827, 0.148, 0.0391], ["Ge", 0.6222, 0.8762, 0.0395], ["Si", 0.875, 0.6206, 0.0421], ["Si", 0.0294, 0.2456, 0.9943], ["Ge", 0.2204, 0.0133, 0.0008], ["Si", 0.0192, 0.719, 0.0028], ["Ge", 0.2484, 0.5346, 0.0049], ["Si", 0.4975, 0.2228, 0.0057], ["Ge", 0.7332, 0.0378, 0.0015], ["Si", 0.534, 0.7663, 0.9831], ["Ge", 0.7232, 0.529, 0.9976], ["Ta", 0.6766, 0.9427, 0.9105], ["O", 0.7581, 0.2445, 0.7502], ["O", 0.234, 0.9525, 0.9519], ["O", 0.7681, 0.3068, 0.614], ["O", 0.1341, 0.6816, 0.7029], ["Ta", 0.1108, 0.644, 0.4847], ["O", 0.5564, 0.3467, 0.9349], ["O", 0.8418, 0.218, 0.8228], ["Si", 0.9509, 0.1997, 0.6802], ["O", 0.9441, 0.7761, 0.9658], ["Si", 0.1834, 0.1003, 0.8186], ["O", 0.485, 0.5899, 0.5705], ["Ta", 0.3872, 0.6031, 0.9203], ["O", 0.3869, 0.3386, 0.8749], ["O", 0.1818, 0.5406, 0.5207], ["O", 0.8112, 0.8188, 0.8141], ["O", 0.0518, 0.0804, 0.7977], ["O", 0.04, 0.1753, 0.8987], ["O", 0.8833, 0.2285, 0.5469], ["O", 0.6671, 0.6056, 0.5101], ["Ta", 0.9995, 0.9244, 0.5247], ["O", 0.5465, 0.336, 0.6575], ["Si", 0.4764, 0.7125, 0.774], ["Ta", 0.6735, 0.4243, 0.9041], ["O", 0.6396, 0.3751, 0.5525], ["O", 0.002, 0.8141, 0.5713], ["O", 0.6096, 0.1394, 0.991], ["O", 0.3811, 0.8742, 0.426], ["O", 0.6564, 0.1038, 0.6012], ["O", 0.4252, 0.6417, 0.8133], ["O", 0.5344, 0.5559, 0.9021], ["O", 0.562, 0.8283, 0.7863], ["O", 0.1709, 0.3743, 0.8979], ["O", 0.9403, 0.6375, 0.5061], ["O", 0.9513, 0.6901, 0.6485], ["Ta", 0.7201, 0.2264, 0.5646], ["O", 0.5782, 0.8708, 0.9505], ["O", 0.2876, 0.6504, 0.8767], ["Ta", 0.8654, 0.397, 0.7393], ["O", 0.347, 0.3746, 0.5163], ["O", 0.3586, 0.7396, 0.7466], ["O", 0.0802, 0.2608, 0.6745], ["O", 0.7686, 0.6994, 0.5704], ["O", 0.9595, 0.5237, 0.7129], ["O", 0.7161, 0.5042, 0.7031], ["O", 0.1127, 0.3093, 0.527], ["Si", 0.9365, 0.8042, 0.9186], ["O", 0.6199, 0.6472, 0.9828], ["O", 0.0947, 0.5012, 0.648], ["O", 0.1952, 0.6944, 0.8008], ["O", 0.6494, 0.1399, 0.5195], ["Ta", 0.6713, 0.9257, 0.8173], ["O", 0.3044, 0.154, 0.7142], ["O", 0.761, 0.0226, 0.8628], ["O", 0.7524, 0.8483, 0.6495], ["O", 0.7544, 0.5562, 0.868], ["O", 0.961, 0.4117, 0.8774], ["Ta", 0.7096, 0.198, 0.8559], ["O", 0.1853, 0.0052, 0.8562], ["O", 0.0431, 0.5439, 0.4441], ["O", 0.6201, 0.6159, 0.4202], ["O", 0.9406, 0.6244, 0.8075], ["Si", 0.2506, 0.3548, 0.8572], ["O", 0.7753, 0.0216, 0.9506], ["O", 0.2794, 0.3071, 0.4456], ["O", 0.1143, 0.1305, 0.9787], ["O", 0.5647, 0.6206, 0.7496], ["O", 0.1335, 0.1279, 0.4253], ["Ta", 0.8684, 0.7878, 0.6079], ["Si", 0.8919, 0.7446, 0.7814], ["Si", 0.2876, 0.6164, 0.8286], ["O", 0.5218, 0.2504, 0.7286], ["Si", 0.3293, 0.0401, 0.7437], ["O", 0.1257, 0.6296, 0.9862], ["O", 0.3156, 0.2311, 0.6362], ["O", 0.0659, 0.2561, 0.6], ["Ta", 0.1837, 0.7714, 0.748], ["O", 0.2963, 0.0702, 0.7898], ["O", 0.8513, 0.317, 0.6846], ["Ta", 0.1478, 0.0409, 0.91], ["O", 0.5528, 0.0286, 0.4529], ["O", 0.9538, 0.1198, 0.7203], ["O", 0.7824, 0.0155, 0.7709], ["O", 0.7955, 0.7047, 0.7462], ["O", 0.2381, 0.4171, 0.586], ["O", 0.8326, 0.8843, 0.517], ["O", 0.9793, 0.3156, 0.7674], ["O", 0.7213, 0.2035, 0.449], ["O", 0.999, 0.3299, 0.9549], ["Ta", 0.9055, 0.1385, 0.7745], ["Si", 0.7044, 0.5887, 0.7438], ["O", 0.8737, 0.3768, 0.424], ["O", 0.765, 0.4894, 0.7746], ["Ta", 0.1763, 0.3493, 0.6357], ["Si", 0.0328, 0.5992, 0.6776], ["Ta", 0.3915, 0.2747, 0.6842], ["O", 0.2373, 0.6919, 0.4492], ["O", 0.0207, 0.9191, 0.9092], ["Si", 0.6053, 0.1523, 0.4739], ["O", 0.5876, 0.8762, 0.8637], ["Si", 0.0367, 0.3202, 0.9077], ["Si", 0.0316, 0.2182, 0.5554], ["O", 0.3984, 0.2309, 0.9694], ["O", 0.0135, 0.8052, 0.7629], ["O", 0.4103, 0.7303, 0.9557], ["O", 0.1107, 0.8098, 0.5031], ["O", 0.4969, 0.2495, 0.4709], ["O", 0.7812, 0.7548, 0.451], ["O", 0.6863, 0.5331, 0.6212], ["Ta", 0.9148, 0.567, 0.8595], ["O", 0.6079, 0.0968, 0.8067], ["O", 0.8451, 0.9547, 0.5944], ["O", 0.5699, 0.1138, 0.8977], ["O", 0.4501, 0.4734, 0.4507], ["O", 0.7952, 0.8172, 0.9068], ["Ta", 0.795, 0.7177, 0.5061], ["Ta", 0.6994, 0.4006, 0.6549], ["O", 0.4752, 0.016, 0.7407], ["O", 0.7667, 0.4854, 0.9486], ["Si", 0.3945, 0.3523, 0.4716], ["Ta", 0.619, 0.123, 0.744], ["O", 0.2904, 0.4045, 0.6846], ["Ta", 0.4438, 0.2231, 0.9137], ["O", 0.23, 0.931, 0.7331], ["O", 0.9918, 0.9856, 0.4669], ["O", 0.6759, 0.0703, 0.691], ["O", 0.7753, 0.2759, 0.9016], ["Ta", 0.6345, 0.5488, 0.565], ["O", 0.8953, 0.1085, 0.6474], ["Si", 0.2207, 0.406, 0.539], ["O", 0.2463, 0.4741, 0.8285], ["O", 0.2977, 0.1368, 0.9075], ["O", 0.982, 0.6828, 0.8935], ["O", 0.617, 0.3425, 0.853], ["O", 0.3166, 0.4953, 0.9568], ["Ta", 0.7497, 0.02, 0.6406], ["O", 0.059, 0.0747, 0.5442], ["O", 0.1996, 0.241, 0.8322]]}, "structure_after_r2scan": {"lattice_angstrom": [[10.99, 0.0, 0.0], [0.0, 10.99, 0.0], [0.0, 0.0, 33.474]], "sites_fractional": [["Si", 0.0285, 0.0247, 0.4198], ["Si", 0.2305, 0.2277, 0.4074], ["Si", 0.9755, 0.4752, 0.4064], ["Si", 0.2871, 0.7689, 0.4099], ["Si", 0.4834, 0.977, 0.4122], ["Si", 0.7799, 0.2701, 0.4087], ["Si", 0.5165, 0.5199, 0.4079], ["Si", 0.7252, 0.7162, 0.4069], ["Ge", 0.1215, 0.3686, 0.3681], ["Si", 0.3788, 0.1212, 0.3712], ["Ge", 0.1232, 0.8719, 0.3764], ["Si", 0.3819, 0.629, 0.3675], ["Ge", 0.6232, 0.3681, 0.3711], ["Si", 0.8877, 0.123, 0.3731], ["Ge", 0.6244, 0.8721, 0.3708], ["Si", 0.8745, 0.6215, 0.368], ["Si", 0.9979, 0.2451, 0.3271], ["Ge", 0.248, 0.9976, 0.3297], ["Si", 0.0012, 0.7509, 0.3299], ["Ge", 0.2507, 0.5015, 0.3284], ["Si", 0.4981, 0.2461, 0.3288], ["Ge", 0.7547, 0.0027, 0.3302], ["Si", 0.5023, 0.7516, 0.3266], ["Ge", 0.747, 0.4972, 0.3273], ["Si", 0.1236, 0.1264, 0.2873], ["Si", 0.3764, 0.3736, 0.2873], ["Si", 0.1236, 0.6264, 0.2873], ["Si", 0.3764, 0.8736, 0.2873], ["Si", 0.6236, 0.1264, 0.2873], ["Si", 0.8764, 0.3736, 0.2873], ["Si", 0.6236, 0.6264, 0.2873], ["Si", 0.8764, 0.8736, 0.2873], ["Si", 0.9986, 0.0014, 0.2471], ["Si", 0.2514, 0.2486, 0.2471], ["Si", 0.9986, 0.5014, 0.2471], ["Si", 0.2514, 0.7486, 0.2471], ["Si", 0.4986, 0.0014, 0.2471], ["Si", 0.7514, 0.2486, 0.2471], ["Si", 0.4986, 0.5014, 0.2471], ["Si", 0.7514, 0.7486, 0.2471], ["Ge", 0.1236, 0.3736, 0.2061], ["Si", 0.3764, 0.1264, 0.2061], ["Ge", 0.1236, 0.8736, 0.2061], ["Si", 0.3764, 0.6264, 0.2061], ["Ge", 0.6236, 0.3736, 0.2061], ["Si", 0.8764, 0.1264, 0.2061], ["Ge", 0.6236, 0.8736, 0.2061], ["Si", 0.8764, 0.6264, 0.2061], ["Si", 0.9986, 0.2486, 0.1642], ["Ge", 0.2514, 0.0014, 0.1642], ["Si", 0.9986, 0.7486, 0.1642], ["Ge", 0.2514, 0.5014, 0.1642], ["Si", 0.4986, 0.2486, 0.1642], ["Ge", 0.7514, 0.0014, 0.1642], ["Si", 0.4986, 0.7486, 0.1642], ["Ge", 0.7514, 0.5014, 0.1642], ["Si", 0.1236, 0.1264, 0.1231], ["Si", 0.3764, 0.3736, 0.1231], ["Si", 0.1236, 0.6264, 0.1231], ["Si", 0.3764, 0.8736, 0.1231], ["Si", 0.6236, 0.1264, 0.1231], ["Si", 0.8764, 0.3736, 0.1231], ["Si", 0.6236, 0.6264, 0.1231], ["Si", 0.8764, 0.8736, 0.1231], ["Si", 0.9927, 0.0079, 0.0819], ["Si", 0.2503, 0.2493, 0.084], ["Si", 0.0008, 0.4954, 0.0823], ["Si", 0.2507, 0.7528, 0.0833], ["Si", 0.501, 0.9946, 0.0838], ["Si", 0.7477, 0.2584, 0.0808], ["Si", 0.4929, 0.5084, 0.0824], ["Si", 0.7508, 0.7505, 0.0819], ["Ge", 0.1355, 0.3757, 0.04], ["Si", 0.3693, 0.1156, 0.0464], ["Ge", 0.1136, 0.8716, 0.0433], ["Si", 0.393, 0.655, 0.0417], ["Ge", 0.61, 0.3804, 0.0391], ["Si", 0.8849, 0.1488, 0.0386], ["Ge", 0.6273, 0.8789, 0.0392], ["Si", 0.8759, 0.6209, 0.0425], ["Si", 0.0339, 0.2448, 0.9951], ["Ge", 0.2232, 0.0133, 0.0017], ["Si", 0.0207, 0.7193, 0.0037], ["Ge", 0.2501, 0.5357, 0.0056], ["Si", 0.4998, 0.2216, 0.0062], ["Ge", 0.7363, 0.0397, 0.0018], ["Si", 0.5338, 0.7628, 0.9867], ["Ge", 0.7254, 0.5287, 0.9988], ["Ta", 0.6767, 0.9368, 0.912], ["O", 0.7673, 0.2417, 0.7497], ["O", 0.2373, 0.9516, 0.9525], ["O", 0.7728, 0.2924, 0.6147], ["O", 0.1462, 0.676, 0.7025], ["Ta", 0.1147, 0.6422, 0.4834], ["O", 0.5636, 0.3444, 0.9353], ["O", 0.8479, 0.2145, 0.824], ["Si", 0.9611, 0.1952, 0.6803], ["O", 0.9476, 0.7774, 0.9663], ["Si", 0.192, 0.0983, 0.8191], ["O", 0.4973, 0.5843, 0.5738], ["Ta", 0.3907, 0.6078, 0.9213], ["O", 0.3951, 0.3351, 0.8751], ["O", 0.181, 0.5398, 0.5211], ["O", 0.8205, 0.8181, 0.8135], ["O", 0.0595, 0.0801, 0.7984], ["O", 0.047, 0.1736, 0.8992], ["O", 0.8925, 0.2238, 0.5468], ["O", 0.6689, 0.6093, 0.5103], ["Ta", 0.0049, 0.9234, 0.5217], ["O", 0.5553, 0.3377, 0.6576], ["Si", 0.4861, 0.7075, 0.774], ["Ta", 0.6744, 0.43, 0.9049], ["O", 0.6564, 0.3733, 0.5524], ["O", 0.0088, 0.807, 0.5683], ["O", 0.6082, 0.1354, 0.9899], ["O", 0.3816, 0.8751, 0.4261], ["O", 0.6674, 0.092, 0.5991], ["O", 0.4345, 0.6353, 0.8131], ["O", 0.539, 0.5561, 0.9037], ["O", 0.5709, 0.8231, 0.7863], ["O", 0.1795, 0.3701, 0.8986], ["O", 0.9413, 0.6411, 0.5029], ["O", 0.965, 0.686, 0.6481], ["Ta", 0.7287, 0.2198, 0.5635], ["O", 0.5819, 0.8646, 0.9516], ["O", 0.2947, 0.654, 0.8764], ["Ta", 0.8744, 0.3935, 0.7392], ["O", 0.3513, 0.378, 0.5149], ["O", 0.3688, 0.7356, 0.7465], ["O", 0.0905, 0.256, 0.6734], ["O", 0.7777, 0.6968, 0.5695], ["O", 0.9703, 0.5193, 0.7122], ["O", 0.7266, 0.5009, 0.7027], ["O", 0.1189, 0.3065, 0.5261], ["Si", 0.9403, 0.8032, 0.9191], ["O", 0.6219, 0.6448, 0.9828], ["O", 0.106, 0.4955, 0.6477], ["O", 0.2053, 0.6918, 0.8005], ["O", 0.6548, 0.1377, 0.5183], ["Ta", 0.6781, 0.9237, 0.8177], ["O", 0.3116, 0.1527, 0.7139], ["O", 0.764, 0.0196, 0.8628], ["O", 0.7582, 0.8418, 0.6465], ["O", 0.7621, 0.5544, 0.8678], ["O", 0.97, 0.4099, 0.8776], ["Ta", 0.723, 0.197, 0.8607], ["O", 0.1941, 0.0031, 0.8564], ["O", 0.0478, 0.5401, 0.4434], ["O", 0.623, 0.6162, 0.4203], ["O", 0.9489, 0.6216, 0.8077], ["Si", 0.2586, 0.3524, 0.8578], ["O", 0.7775, 0.0201, 0.9505], ["O", 0.284, 0.3036, 0.4451], ["O", 0.1175, 0.129, 0.9789], ["O", 0.574, 0.6159, 0.7493], ["O", 0.1356, 0.1275, 0.4256], ["Ta", 0.8823, 0.7813, 0.6067], ["Si", 0.9011, 0.7417, 0.7815], ["Si", 0.2967, 0.6148, 0.8289], ["O", 0.5311, 0.2463, 0.7285], ["Si", 0.3364, 0.0383, 0.7433], ["O", 0.1272, 0.6303, 0.9869], ["O", 0.3271, 0.2286, 0.6362], ["O", 0.077, 0.249, 0.5993], ["Ta", 0.194, 0.767, 0.7476], ["O", 0.3042, 0.0693, 0.7896], ["O", 0.8625, 0.3136, 0.6842], ["Ta", 0.1529, 0.0382, 0.9104], ["O", 0.553, 0.0299, 0.4522], ["O", 0.966, 0.1214, 0.7216], ["O", 0.7922, 0.0132, 0.7707], ["O", 0.8052, 0.7013, 0.7461], ["O", 0.2453, 0.4124, 0.5849], ["O", 0.836, 0.8865, 0.5175], ["O", 0.9866, 0.3156, 0.7689], ["O", 0.7253, 0.2012, 0.4478], ["O", 0.0058, 0.3293, 0.9554], ["Ta", 0.9124, 0.1375, 0.7756], ["Si", 0.7139, 0.5856, 0.7433], ["O", 0.8737, 0.3783, 0.4239], ["O", 0.7736, 0.4863, 0.7743], ["Ta", 0.1869, 0.3438, 0.6347], ["Si", 0.045, 0.5942, 0.6773], ["Ta", 0.402, 0.2731, 0.6845], ["O", 0.2426, 0.6884, 0.4485], ["O", 0.0251, 0.9173, 0.9086], ["Si", 0.6091, 0.1524, 0.4727], ["O", 0.5927, 0.873, 0.8639], ["Si", 0.0441, 0.3186, 0.9084], ["Si", 0.0411, 0.2131, 0.5545], ["O", 0.4012, 0.2339, 0.9696], ["O", 0.0232, 0.8006, 0.7626], ["O", 0.411, 0.7333, 0.9569], ["O", 0.1162, 0.8109, 0.5], ["O", 0.5038, 0.2531, 0.4711], ["O", 0.7795, 0.7613, 0.45], ["O", 0.7085, 0.5255, 0.62], ["Ta", 0.9227, 0.565, 0.8599], ["O", 0.6111, 0.0858, 0.8036], ["O", 0.8665, 0.9518, 0.5957], ["O", 0.5781, 0.1116, 0.8987], ["O", 0.4517, 0.4745, 0.4493], ["O", 0.799, 0.8156, 0.9071], ["Ta", 0.7965, 0.7212, 0.5045], ["Ta", 0.7114, 0.395, 0.6545], ["O", 0.4816, 0.0117, 0.7389], ["O", 0.7692, 0.4859, 0.9491], ["Si", 0.3987, 0.353, 0.4702], ["Ta", 0.6273, 0.1163, 0.7432], ["O", 0.3001, 0.4014, 0.6849], ["Ta", 0.4495, 0.2202, 0.9145], ["O", 0.239, 0.9275, 0.7332], ["O", 0.9902, 0.9857, 0.4651], ["O", 0.6865, 0.0628, 0.6909], ["O", 0.786, 0.2782, 0.9041], ["Ta", 0.6461, 0.5471, 0.5648], ["O", 0.905, 0.1017, 0.6488], ["Si", 0.225, 0.4055, 0.5377], ["O", 0.2541, 0.4727, 0.8296], ["O", 0.3051, 0.133, 0.9079], ["O", 0.9863, 0.6812, 0.8944], ["O", 0.6261, 0.3374, 0.8546], ["O", 0.3179, 0.4991, 0.9563], ["Ta", 0.7601, 0.0132, 0.6397], ["O", 0.0694, 0.0706, 0.5426], ["O", 0.208, 0.2392, 0.8325]]}, "definitions": "The barrier for holes is the channel's valence edge less the insulator's, and that for electrons is the insulator's conduction edge less the channel's. By our own rule, the glass's valence edge passes over one filled level for every 20 anions, which in oxides usually puts it 0.2 to 0.7 eV under the highest, and with nitrogen can put it further. Its conduction edge passes over up to as many empty levels that are spread over fewer than ten atoms.", "run_times": ["r²SCAN and HSE06 on the channel's crystal in our DFT code (8 atoms): 120 s on 16 vCPUs (Intel Xeon).", "melt, quench and vibrations of the glass with PET-MAD, 6 runs (99 atoms): 1,942 to 2,043 s each on 4 vCPUs (AMD EPYC).", "r²SCAN relaxation of the glass in our DFT code, 6 runs (99 atoms): 217 to 488 s each on 16 vCPUs (AMD EPYC, Intel Xeon).", "levels of the glass in our DFT code, once with HSE06 and twice with dielectric-dependent PBE0, 6 runs (99 atoms): 219 to 528 s each on 16 vCPUs (AMD EPYC, Intel Xeon).", "melt and quench of the insulator on the channel with PET-MAD, 10 runs (226 atoms): 514 to 2,486 s each on 16 vCPUs (AMD EPYC, Intel Xeon).", "r²SCAN relaxation of the stack in our DFT code, 10 runs (226 atoms): 170 to 491 s each on 16 vCPUs (AMD EPYC, Intel Xeon)."]}